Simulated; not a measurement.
{"formula": "Au6SiBi2", "space_group": "Fm-3m", "property": "Mössbauer parameters", "of": {"nucleus": "197Au"}, "method": {"name": "r²SCAN", "program": "dft", "known_error": "Those of linear gold(I) were 11 to 38% too small, and those of square-planar gold(III) up to 1.9 mm/s off, most of all where the measured one is near zero."}, "notes": ["Spin–orbit coupling is left out, which can move the gradients at and beside Au and Bi. In our tests it moved some heavy elements' by next to nothing, and Bi's in Bi₂Se₃ by over half."], "values": {"sites": {"Au": {"isomer_shift_mm_per_s": null, "quadrupole_splitting_mm_per_s": -1.01, "Vzz_1e21_V_per_m2": -9.53, "asymmetry": 0, "Vzz_axis": "along ⟨100⟩ (towards a neighbouring Si)"}}}, "structure": {"cell": {"a": 9.045}, "sites": [["Au", "24e", 0.272, 0, 0], ["Si", "4a", 0, 0, 0], ["Bi", "8c", 0.25, 0.25, 0.25]], "relaxed_in": "r²SCAN", "starting_structure": "a calculated one from the Alexandria database"}, "ground_state": {"method": "r²SCAN", "program": "dft", "energy_above_hull_meV_per_atom": 104, "magnetic_order": "none"}, "notes_on_the_results": {"notes": ["The parameters are for atoms at rest. Velocities are for the γ ray of 77.3 keV. The splitting has the sign of eQVzz, for the ground level's tabulated quadrupole moment Q of +547 mb (Stone, IAEA, INDC(NDS)-0833, 2021).", "At Au the isomer shift comes out as +2.02 mm/s.", "By Löwdin's projections in the DFT code, Au's d orbitals hold 9.70 electrons, and dxy + dx²−y² − (dxz + dyz)/2 − dz² is +0.07, with z along the axis of Vzz. These counts move charge from anions to cations, so they compare only between sites with like neighbours, and to about 0.03 electron. A positive imbalance makes Vzz more positive, but uneven p orbitals, which aren't counted, often outweigh it.", "The isomer shift is against a source in Pt, from the density at the nucleus by a straight line that is fitted to the measured shifts of 12 sites. It misses those by nearly a fifth of their range, so the shift isn't given as a value."]}, "run_times": {"this_property": ["r²SCAN single point with electric field gradients (9 atoms, 13×13×13 k-mesh): 37 s on 4 vCPUs (Intel Xeon).", "r²SCAN single point with electric field gradients on a coarser k-mesh as a check (9 atoms, 1,024 k-points): 15 s on 4 vCPUs (Intel Xeon).", "r²SCAN single point (9 atoms, 8×8×8 k-mesh): 16 s on 4 vCPUs (Intel Xeon).", "Together these used 4.5 vCPU-minutes."]}}